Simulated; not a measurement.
{"formula": "Pb2ZnSi2O7", "space_group": "P-42_1m", "property": "orbital make-up of the electronic states", "method": {"name": "r²SCAN, with Löwdin's projections of the states", "program": "our DFT code", "known_error": "In our tests on 61 crystals, our DFT code and VASP agreed within 0.05 eV on a centre and 1 point on a share nine times in ten, but another choice of orbitals often changes a share by 10 to 60% of itself, and typically moves a centre by 0.1 eV, or by 0.3 for an early metal's d and 0.7 for a metal's p."}, "notes": ["Our DFT code projects the states on free atoms' orbitals, made orthogonal by Löwdin's method, and our own script averages over energy, so counts and shares are approximate.", "A shell's centre is the mean energy of the middle 80% of its filled states, over all its element's atoms, and its marks are the means around their 10% and 90% points. Its count includes its share of the bonds, so a formally empty shell has one too.", "What a shell has below the lowest energy that is counted, as in the 2s bands of N, O and F, is left out, so its count can be short.", "In our tests against measurement (in arXiv:1505.05245 and arXiv:2007.11150), r²SCAN put the d states of Zn and Cd 1.6 to 3.2 eV too high.", "Energies are from the valence-band top, and states are counted down to −12 eV, or −17 for Pb 6s and Zn 3d. A shell may have gaps between its marks, so its centre is a mean and needn't be a level. Weight in a distant band can pull a mark far out, and the centre too.", "The shares of the highest filled and the lowest empty state are means over any states that are degenerate with them. Those within 0.3 eV can differ, since a flatter band nearby can outweigh that state.", "The rest of the states lies in shells that aren't named, such as most elements' outer s, or in no orbital, as between the atoms. Most metals' empty p shells aren't projected on, so their neighbours' counts and shares take in part of that weight.", "These states are calculated without spin–orbit coupling, which would split Pb 6p.", "The remaining notes are on the crystal's structure and ground state.", "The gap in r²SCAN is typically 20 to 30% too narrow, by our tests.", "With spin–orbit coupling a gap in r²SCAN is usually too narrow, so it needn't be nearer the real one than the gap without."], "structure": {"cell": {"a": 8.028, "c": 5.291}, "sites": [["Pb", "4e", 0.1732, 0.6732, 0.4945], ["Zn", "2a", 0, 0, 0], ["Si", "4e", 0.3573, 0.8573, 0.0471], ["O", "2c", 0, 0.5, 0.8959], ["O", "4e", 0.337, 0.837, 0.7473], ["O", "8f", 0.0816, 0.1897, 0.8022]], "relaxed_in": "r²SCAN", "starting_structure": "a guess, made by putting other elements into another crystal's structure, and relaxing or resizing it with learned potentials"}, "values": {"filled_shells": {"Pb 6s": {"electrons_per_atom": 1.9, "centre_eV": -5.11, "lower_mark_eV": -7.1, "upper_mark_eV": -0.4}, "Pb 6p": {"electrons_per_atom": 0.9, "centre_eV": -3.05, "lower_mark_eV": -5.1, "upper_mark_eV": -1.1}, "Zn 3d": {"electrons_per_atom": 9.9, "centre_eV": -4.15, "lower_mark_eV": -5.4, "upper_mark_eV": -1.9}, "Si 3p": {"electrons_per_atom": 0.9, "centre_eV": -4.57, "lower_mark_eV": -7.4, "upper_mark_eV": -2.2}, "O 2p": {"electrons_per_atom": 5.1, "centre_eV": -2.87, "lower_mark_eV": -6.2, "upper_mark_eV": -0.8}}, "shares_within_0.3_eV_of_the_valence_band_top_percent": {"O 2p": 72, "Pb 6s": 21, "Pb 6p": 2, "Zn 3d": 2, "Si 3p": 1, "the rest": 2}, "shares_within_0.3_eV_of_the_conduction_band_bottom_percent": {"Pb 6p": 72, "O 2p": 5, "Si 3p": 1, "the rest": 23}, "shares_of_the_highest_filled_state_percent": {"O 2p": 74, "Pb 6s": 21, "Pb 6p": 3, "the rest": 2}, "shares_of_the_lowest_empty_state_percent": {"Pb 6p": 73, "O 2p": 2, "Si 3p": 1, "the rest": 24}}, "ground_state": {"method": "r²SCAN", "program": "our DFT code", "energy_above_hull_meV_per_atom": 1, "magnetic_order": "none"}, "run_times": {"this_property": ["Our DFT code, r²SCAN single point with density of states (24 atoms, 45 k-points, 539-point k-mesh for the density of states): 37 s on 16 vCPUs (AMD EPYC)."]}}